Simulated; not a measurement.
{"formula": "Ba2Si5N8", "space_group": "Pmn2_1", "property": "point defect", "of": {"defect": "Al on Si's site", "site": ["Si", "4b", 0.2493, 0.6639, 0.1887]}, "method": {"name": "HSE06 supercell at one k-point, with the atoms held where r²SCAN left them after a search in PBEsol, and corrected for its size", "program": "VASP 6.6.1, with our DFT code for the band gap and the permittivities, and pydefect 0.10.1 for the correction"}, "notes": ["Only the nearest neighbours are listed, so longer bonds may be left out.", "The remaining notes are on the crystal's structure and ground state.", "The gap in r²SCAN is typically 20 to 30% too narrow, by our tests."], "caution": "Some of these results are doubtful; see the notes after them.", "structure": {"cell": {"a": 5.784, "b": 6.968, "c": 9.387}, "sites": [["Ba", "2a", 0, 0.1201, 0], ["Ba", "2a", 0, 0.1442, 0.3676], ["Si", "2a", 0, 0.5804, 0.9072], ["Si", "2a", 0, 0.6001, 0.4712], ["Si", "2a", 0, 0.9475, 0.6903], ["Si", "4b", 0.2493, 0.6639, 0.1887], ["N", "2a", 0, 0.4235, 0.6031], ["N", "2a", 0, 0.5818, 0.0973], ["N", "2a", 0, 0.8014, 0.8386], ["N", "2a", 0, 0.8242, 0.5327], ["N", "4b", 0.2383, 0.0947, 0.6982], ["N", "4b", 0.2469, 0.554, 0.3611]], "relaxed_in": "r²SCAN", "starting_structure": "a calculated one from the Materials Project"}, "values": {"host_band_gap_eV": 4.13, "stable_charges": [0, -1], "transition_levels": [{"charges": "0/-1", "above_valence_band_eV": 0.8, "below_conduction_band_eV": 3.33}]}, "ground_state": {"method": "r²SCAN", "program": "our DFT code", "energy_above_hull_meV_per_atom": 0, "magnetic_order": "none"}, "notes_on_the_results": {"notes": ["Charges from +1 to −1 were calculated, in a supercell of 120 atoms whose images lie 11.7 Å apart. There, at one mean-value k-point, away from Γ, VASP relaxed eleven defect structures with PBEsol, and then, with r²SCAN, the best at each charge that the defect held. A relaxation stops, often at its first step in the second functional, once it is predicted to gain under 4 meV more in the first or 8 meV in the second, and that gain is counted. One that runs out of steps may have up to 50 meV left. The size correction (after Kumagai and Oba) uses a static permittivity of 10.2 to 12.2 by axis. Of three sites it is on the one that is lowest at a charge of −1, by 0.05 and 1.11 eV in PBEsol. Its other charges were started only there, and on another site its levels may differ. Of the four sites that Si has, only three were calculated.", "VASP then ran HSE06 on two of the defect's structures and on the perfect cell, with the atoms held. Those are the states that were stable in r²SCAN or might become so, and the hybrid hasn't tested any other charge. The valence-band top is the perfect cell's highest level, moved by r²SCAN's step from its k-point to the true top, and the gap of 4.1 eV is HSE06's by our DFT code.", "As the Fermi level rises through the gap, the defect's charge goes from 0 to −1. (0/−1) lies 0.80 eV above the valence-band top and 3.33 eV below the conduction-band bottom. No positive state was found to be stable in the gap.", "Counting from the valence-band top, the study from r²SCAN's energies, in the same gap, has (0/−1) at 1.00 eV.", "At a charge of −1, it has 4 N at 1.80 to 1.89 Å, where Si had 4 N at 1.69 to 1.79 Å. At a charge of 0, with one unpaired electron and 85% of the atoms' spin on two N, it has 4 N at 1.83 to 1.87 Å, where Si had 4 N at 1.69 to 1.79 Å.", "HSE06 often makes so wide a gap too narrow, by a few tenths of an eV or, in the widest, by over 2 eV, so levels may lie further from one edge or both than is given, and one just inside the true gap may be missed."], "on_the_method": {"known_error": "Only two deep acceptors' levels were checked, which were 0.06 and 0.13 eV deeper than measured."}}, "run_times": {"this_property": ["Our DFT code, r²SCAN single point (30 atoms, 24 k-points): 14 s on 4 vCPUs (AMD EPYC).", "Our DFT code, HSE06 single point with band energies (30 atoms, 18 k-points, bands at 2 k-points): 1.9 min on 16 vCPUs (AMD EPYC).", "Our DFT code, r²SCAN single point with band energies (30 atoms, 75 k-points, bands at 4 k-points): 9 s on 16 vCPUs (AMD EPYC).", "Our DFT code, r²SCAN DFPT Γ-point phonons, permittivity and Born charges with their ground state (30 atoms, 24 k-points, further k-points of its own for the field's response): 82 s on 16 vCPUs (AMD EPYC).", "pydefect, finite-size charge corrections, 11 runs: 2 to 4 s each on 4 vCPUs, summing to 30 s.", "Its runs, timed or not, include those on the perfect crystal, and the semilocal search for the defect's structures."]}}